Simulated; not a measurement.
{"formula": "Ti3NbC2", "space_group": "R-3m", "property": "relaxed structure and formation energy", "method": {"name": "r²SCAN", "program": "our DFT code", "known_error": "On alloys and other crystals with few anions or none in our tests, it missed measured formation enthalpies by 0.05 eV per atom and volumes by 1.5% on average. Its competing phases and elements may have used one too. Put on one zero, their energies agreed within 0.13 meV per atom in nine of ten, but about one magnetic run in fifty ended in another state."}, "notes": ["A learned potential took the relaxation's first steps, and DFT finished it. No distortion of lower symmetry was looked for, except any that an order of spins or orbitals brings, so the crystal may be unstable against one.", "The hull is built from a list of measured and predicted phases of these elements, in the same method. Most of those were relaxed by a learned potential and then loosely by DFT, which in a few left the potential's cell as it was.", "In our tests the cohesive energies of 22 transition metals missed by 0.4 eV per atom on average, and a compound carries its elements' errors in proportion.", "The states at the Fermi level are averaged over about 0.1 eV.", "A label such as C1 counts that element's sites, in the structure's order.", "The formation energy is relative to ω-Ti (lower in r²SCAN than its usual form), bcc Nb and graphite.", "Our list of phases has no other structure of this formula, so none was compared."], "values": {"formation_energy_eV_per_atom": -0.673, "energy_above_hull_meV_per_atom": 79, "cohesive_energy_eV_per_atom": 6.63, "band_gap_eV": 0.0, "states_at_fermi_level_per_eV_per_atom": 0.74, "unenhanced_sommerfeld_coefficient_mJ_per_K2_per_mol_of_atoms": 1.74, "density_g_per_cm3": 5.36, "volume_Å3_per_atom": 13.44, "magnetic_order": "none", "dimensions_of_bonding": 3, "is_polar": false, "nearest_neighbours_Å": {"Ti–C": 2.11, "Nb–C": 2.14}, "neighbours": {"Ti": "3 C (1 at 2.11 and 2 at 2.13 Å), 8 Ti at 2.89 to 3.14 Å and 4 Nb (1 at 2.94, 1 at 3.09 and 2 at 3.10 Å)", "Nb": "3 C at 2.14 Å and 12 Ti (3 at 2.94, 3 at 3.09 and 6 at 3.10 Å)", "C1": "6 Ti at 2.11 Å [CTi₆ octahedron, angles 86 to 94°]", "C2": "4 Ti at 2.13 Å and 2 Nb at 2.14 Å [CTi₄Nb₂ octahedron, angles 86 to 94°]"}, "lowest_mixture_of_other_formulas": [{"formula": "Ti3C2", "space_group": "Fddd", "share_of_atoms": 0.833, "formation_energy_eV_per_atom": -0.903, "structure_is_from": "Alexandria"}, {"formula": "Nb", "share_of_atoms": 0.167}], "energy_above_that_mixture_meV_per_atom": 79}, "structure": {"cell": {"a": 6.197, "c": 14.549}, "sites": [["Ti", "18h", 0.1658, 0.8342, 0.0784], ["Nb", "6c", 0, 0, 0.2522], ["C", "3a", 0, 0, 0], ["C", "9e", 0.5, 0, 0]], "relaxed_in": "r²SCAN", "before_relaxation": {"source": "a calculated one from the Alexandria database", "space_group": "R-3m", "cell": {"a": 6.222, "c": 14.549}, "sites": [["Ti", "18h", 0.1659, 0.8341, 0.0787], ["Nb", "6c", 0, 0, 0.2518], ["C", "3a", 0, 0, 0], ["C", "9e", 0.5, 0, 0]]}}, "repeats": [{"of": "relaxation and ground state", "report": ["VASP relaxed Ti₃NbC₂ again in r²SCAN, from our DFT code's structure but with its own starting spins, with VASP's own PAW files and energies of the elements. Our DFT code's values are in brackets.", "It has space group R-3m, with a = 6.200 Å (6.197 Å), c = 14.547 Å (14.549 Å), and no atom shifted by more than 0.003 Å within the cell.", "Formation energy: −0.675 eV per atom (−0.673).", "Volume: 13.45 Å³ per atom (13.44).", "Gap: 0.00 eV (0.00)."], "run_times": {"this_calculation": ["The learned potential PET-OMat, finite-difference Hessian to precondition DFT's relaxation (12 atoms): 12 s on 4 vCPUs (AMD EPYC)."]}}], "notes_on_the_results": {"notes": ["No lower state came from starting with parallel or opposed spins."]}, "run_times": {"relaxation_and_ground_state": ["The learned potential PET-MAD, first guess at the structure, which DFT may not use (12 atoms): 9 s on 4 vCPUs (AMD EPYC).", "Our DFT code, r²SCAN single point, 7 runs (12 atoms): from 6 s (6×6×6 k-mesh, light settings) to 14 s (6×6×6 k-mesh, spin-polarised, light settings) on 4 vCPUs, summing to 74 s.", "Our DFT code, r²SCAN single point, 4 runs (spin-polarised, light settings): from 6 s (24 atoms, 108 k-points) to 19 s (12 atoms, 6×6×6 k-mesh) on 16 vCPUs, summing to 40 s.", "Our DFT code, r²SCAN relaxation (12 atoms, 6×6×6 k-mesh, 5 steps): 16 s on 4 vCPUs (Intel Xeon 6975P-C).", "Our DFT code, r²SCAN single point with band energies (12 atoms, 7×7×7 k-mesh, bands at 162 k-points): 6 s on 16 vCPUs (AMD EPYC).", "Together these used 19 vCPU-minutes."]}}